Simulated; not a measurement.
{"formula": "Sc3Rh4As4", "space_group": "Immm", "property": "electric field gradients and quadrupole couplings", "method": {"name": "r²SCAN", "program": "dft", "known_error": "In our tests on 74 crystals, 83 quadrupole couplings of various elements lay typically 10% from the measured ones, and within 25% four times in five, though small ones can be far off."}, "notes": ["The gradients are for atoms at rest. Vzz is the tensor's principal value of largest size. A coupling is the size of eQVzz/h, for the isotope's tabulated quadrupole moment Q (Stone, IAEA, INDC(NDS)-0833, 2021). A site's number counts its element's sites in the structure's order."], "caution": "Some of these results are doubtful; see the notes after them.", "structure": {"cell": {"a": 3.93, "b": 6.972, "c": 13.192}, "sites": [["Sc", "2a", 0, 0, 0], ["Sc", "4j", 0.5, 0, 0.3767], ["Rh", "8l", 0, 0.2953, 0.3242], ["As", "4h", 0, 0.2022, 0.5], ["As", "4i", 0, 0, 0.2184]], "relaxed_in": "r²SCAN", "starting_structure": "a calculated one from the Alexandria database"}, "values": {"sites": {"Sc1": {"Vzz_1e21_V_per_m2": -1.54, "asymmetry": 0.89, "isotope": "45Sc", "quadrupole_coupling_size_MHz": 8.2, "highest_NQR_line_MHz": 1.61}, "Sc2": {"Vzz_1e21_V_per_m2": 0.31, "asymmetry": 0.55, "isotope": "45Sc", "quadrupole_coupling_size_MHz": 1.66, "highest_NQR_line_MHz": 0.345}, "Rh": {"Vzz_1e21_V_per_m2": 3.94, "asymmetry": 0.8}, "As1": {"Vzz_1e21_V_per_m2": 13.2, "asymmetry": 0.13, "Vzz_axis": "along b", "isotope": "75As", "quadrupole_coupling_size_MHz": 99.3, "highest_NQR_line_MHz": 49.8}, "As2": {"Vzz_1e21_V_per_m2": 2.78, "asymmetry": 0.95, "Vzz_axis": "along c", "isotope": "75As", "quadrupole_coupling_size_MHz": 20.9, "highest_NQR_line_MHz": 11.9}}}, "ground_state": {"method": "r²SCAN", "program": "dft", "energy_above_hull_meV_per_atom": 47, "magnetic_order": "none"}, "notes_on_the_results": {"notes": ["By Löwdin's projections, As1's p orbital along the axis of Vzz holds 1.16 electrons, and the two across it 1.35 each on average; As2's p orbital along the axis of Vzz holds 1.22 electrons, and the two across it 1.22 each on average. These counts move charge from anions to cations, so they compare only between sites with like neighbours, and to about 0.03 electron. In our tests an imbalance of under 0.2 electron followed the gradient poorly.", "At Sc1, Sc2 and Rh, a coarser mesh of k-points may change the gradient by up to a quarter, or by 0.04 × 10²¹ V/m² where it is small.", "Where the asymmetry is near 1, Vzz's sign and axis say little."]}, "run_times": {"this_property": ["r²SCAN single point with electric field gradients (11 atoms, 1,080 k-points): 17 s on 16 vCPUs (AMD EPYC).", "r²SCAN single point with electric field gradients (11 atoms, 540 k-points): 38 s on 4 vCPUs (AMD EPYC).", "r²SCAN single point (11 atoms, 540 k-points): 60 s on 4 vCPUs (AMD EPYC).", "Together these used 11 vCPU-minutes."]}}